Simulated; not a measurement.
{"formula": "AgZn7", "space_group": "Fm-3m", "property": "electric field gradients and quadrupole couplings", "method": {"name": "r²SCAN", "program": "dft", "known_error": "In our tests on 74 crystals, 83 quadrupole couplings of various elements lay typically 10% from the measured ones, and within 25% four times in five, though small ones can be far off."}, "notes": ["The gradients are for atoms at rest. Vzz is the tensor's principal value of largest size. A coupling is the size of eQVzz/h, for the isotope's tabulated quadrupole moment Q (Stone, IAEA, INDC(NDS)-0833, 2021). A site's number counts its element's sites in the structure's order."], "caution": "Some of these results are doubtful; see the notes after them.", "structure": {"cell": {"a": 7.751}, "sites": [["Ag", "4a", 0, 0, 0], ["Zn", "4b", 0.5, 0.5, 0.5], ["Zn", "24d", 0, 0.25, 0.25]], "relaxed_in": "r²SCAN", "starting_structure": "a calculated one from the Alexandria database"}, "values": {"sites": {"Ag": {"Vzz_1e21_V_per_m2": 0.0}, "Zn1": {"Vzz_1e21_V_per_m2": 0.0}, "Zn2": {"Vzz_1e21_V_per_m2": -0.48, "asymmetry": 0.6, "Vzz_axis": "along ⟨110⟩ (towards a neighbouring Ag)", "isotope": "67Zn", "quadrupole_coupling_size_MHz": 1.41, "highest_NQR_line_MHz": 0.398}}}, "ground_state": {"method": "r²SCAN", "program": "dft", "energy_above_hull_meV_per_atom": 51, "magnetic_order": "none"}, "notes_on_the_results": {"notes": ["At Zn2, a coarser mesh of k-points changes the gradient by 11%."]}, "run_times": {"this_property": ["r²SCAN single point with electric field gradients, 2 runs (8 atoms): 13 s (12×12×12 k-mesh) and 19 s (15×15×15 k-mesh) on 4 vCPUs (AMD EPYC)."]}}